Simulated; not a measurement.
{"formula": "SrAu3Al3", "space_group": "P2_1/m", "property": "orbital make-up of the electronic states", "method": {"name": "r²SCAN, with Löwdin's projections of the states", "program": "our DFT code", "known_error": "In our tests on 61 crystals, our DFT code and VASP agreed within 0.05 eV on a centre and 1 point on a share nine times in ten, but another choice of orbitals often changes a share by 10 to 60% of itself, and typically moves a centre by 0.1 eV, or by 0.3 for an early metal's d and 0.7 for a metal's p."}, "notes": ["Our DFT code projects the states on free atoms' orbitals, made orthogonal by Löwdin's method, and our own script averages over energy, so counts and shares are approximate.", "A shell's centre is the mean energy of the middle 80% of its filled states, over all its element's atoms, and its marks are the means around their 10% and 90% points. Its count includes its share of the bonds, so a formally empty shell has one too.", "Energies are from the Fermi level, and states are counted down to −12 eV, or −17 for Al 3p. A shell may have gaps between its marks, so its centre is a mean and needn't be a level. Weight in a distant band can pull a mark far out, and the centre too.", "Densities of states are of both spins, and are converged to about 5%, except beside narrow peaks and in dips. Those at the Fermi level are averaged over about 0.1 eV, so beside a steep edge they take in its tail.", "The rest of the states lies in shells that aren't named, such as most elements' outer s, or in no orbital, as between the atoms. Most metals' empty p shells aren't projected on, so their neighbours' counts and shares take in part of that weight.", "The empty d shell of Sr is projected on for the shares, and not for the counts.", "The d shell of Sr is wide enough to take in part of the neighbours' states, so its weight at the Fermi level can be too high.", "These states are calculated without spin–orbit coupling, which would split Au 5d."], "values": {"filled_shells": {"Au 5d": {"electrons_per_atom": 9.6, "centre_eV": -5.34, "lower_mark_eV": -6.6, "upper_mark_eV": -4.0}, "Al 3p": {"electrons_per_atom": 2.4, "centre_eV": -3.66, "lower_mark_eV": -7.8, "upper_mark_eV": -0.5}}, "states_at_the_fermi_level_per_eV_per_atom": 0.36, "mean_states_per_eV_per_atom_in_ranges_from_the_fermi_level": {"−1.5 to 0 eV": 0.37, "−0.3 to 0 eV": 0.39, "0 to 0.3 eV": 0.34, "0 to 1.5 eV": 0.32}, "shares_at_the_fermi_level_percent": {"Al 3p": 50, "Sr 4d": 17, "Au 5d": 9, "the rest": 24}, "states_at_the_fermi_level_per_eV_per_atom_of_its_element": {"Sr 4d": 0.43, "Au 5d": 0.077, "Al 3p": 0.42}}, "structure": {"cell": {"a": 7.597, "b": 4.533, "c": 9.177, "beta": 111.99}, "sites": [["Sr", "2e", 0.0597, 0.25, 0.2173], ["Au", "2e", 0.3027, 0.25, 0.9745], ["Au", "2e", 0.5664, 0.25, 0.6063], ["Au", "2e", 0.8723, 0.25, 0.4723], ["Al", "2e", 0.2284, 0.25, 0.6764], ["Al", "2e", 0.5247, 0.25, 0.294], ["Al", "2e", 0.6157, 0.25, 0.8996]], "relaxed_in": "r²SCAN", "starting_structure": "a calculated one from the Alexandria database"}, "ground_state": {"method": "r²SCAN", "program": "our DFT code", "energy_above_hull_meV_per_atom": 95, "magnetic_order": "none"}, "notes_on_the_results": {"notes": ["Within 1.5 eV of the Fermi level the density of states, per eV and atom and averaged over about 0.1 eV, is highest (0.43) at −0.35 eV. Within 1.5 eV of the Fermi level it is lowest (0.27) at +1.40 eV.", "The remaining notes are on the crystal's structure and ground state.", "Another structure of this formula, one built by analogy with a form of SrAu₃In₃, in space group Pmmn, lies 79 meV per atom below the crystal."]}, "run_times": {"this_property": ["Our DFT code, r²SCAN single point with density of states, 2 runs (14 atoms, 160 k-points, 1,200-point k-mesh for the density of states): 68 to 75 s each on 16 vCPUs (Intel Xeon).", "Of these, the runs added for the analysis of the shells (methods run: r²SCAN) used 20 vCPU-minutes.", "Of these, the runs added for the analysis of the Fermi level (methods run: r²SCAN) used 18 vCPU-minutes.", "A calculation may also rest on runs that weren't added for it."]}}